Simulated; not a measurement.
{"compound": "C12H24B3N3", "formula": "C12H24B3N3", "g_per_mol": 242.8, "smiles": "C1CCN2B(C1)N1CCCCB1N1CCCCB21", "crystal": "The start is a measured structure (at 173 K, Wei Luo et al., 2011, doi:10.1021/ja206497x; COD 4106646). Some of its sites were disordered, and only one of each was kept. As it's used here, it's in C2/c and is made of molecules, with 4 C12H24B3N3 in a primitive cell.", "method": "Plane-wave PAW DFT in VASP 6.6.1, at 520 eV, without spin–orbit coupling. rev-vdW-DF2 relaxed the crystal, with its cell and in its starting symmetry unless a mode at Γ proved clearly unstable, and the free molecule. r²SCAN-D4, r²SCAN+rVV10 and, in all but the dearest crystals, PBE0-D4 are single points on those structures. The compound is taken to stay this crystal and to evaporate whole: melting, other crystal forms, the loss of a ligand and decomposition weren't calculated, so a value doesn't show that it can be sublimed. Each molecule is in a cube that keeps it over 9 Å from its images, with a dipole correction. The crystal's k-mesh is 2×2×1 for its energies, in a primitive cell of 10.1×10.1×14.9 Å, and repeats over at least 10.5 Å for its relaxation. PBE0's exact exchange is cut off at 7 Å in both phases. No larger or smaller molecule was tried in the vapour. Its vibrations weren't calculated, so it has no vapour pressure, and the crystal's stability is untested.", "known_errors": ["In a check against measurements, rev-vdW-DF2 met our marks for enthalpies and temperatures, but missed our mark for changes between like compounds. They're mostly halides, carbonyls, cyclopentadienyls and β-diketonates, with no amide or alkoxide. Some vibrations, single points and gases' shapes were redone after its first scores.", "On 69 measured crystals the enthalpy's mean error was 13% in rev-vdW-DF2, 13% in r²SCAN-D4, 19% in r²SCAN+rVV10 and 11% in PBE0-D4, with biases of +8%, +3%, +17% and +3%. Part of that is the measurements', as two of one compound differ by 13% on average, in the 39 that have several. In rev-vdW-DF2 the change between 92 like pairs was off by 14 kJ/mol (81% of its mean size), with the right sign in 40 of the 53 changes of 10 kJ/mol or more.", "On 29, the kelvins at which a measured pressure is reached were off by 8%, 12%, 8% and 12%, in that order of methods, and the pressures by a mean 1.0, 1.6, 1.0 and 1.7 powers of ten. For the 16 metal-organics, hypothetical packings included, log10 of the calculated pressure over the measured one averaged +1.2, +1.9, +0.1 and +2.4, and 9 M(acac)3's entropies of sublimation were 12 to 20% too high, which r²SCAN+rVV10's high enthalpies offset.", "Hypothetical packings were off by 24% in 25 enthalpies and 15% in 6 temperatures, in rev-vdW-DF2. The worst temperature, ZrBr4's, was off by -44%.", "A second DFT program, our DFT code, repeated 44 early crystals' static energies on the same structures. It differed by a mean 1.5% in r²SCAN+rVV10, but was always lower in rev-vdW-DF2: by 4 to 7% for compounds with carbon, and by up to 18% for halides.", "In small crystals, 680 eV (six tested) or finer grids (five) moved the static energies by 0.6% at most. Another 3 Å on the least vacuum and the mesh's least repeat (eleven) moved them by up to 0.3%, or 2% in SbI3. A larger cell for the vibrations moved six crystals' entropies by up to 1.6%, and their lowest optical modes by up to 7%, but in 39 whose first cell had forces of over 0.04 eV/Å it moved the entropy by up to 6%, and in 17 of those a low mode by 10 to 58%. ", "For a random 30 early molecules of over 35 atoms, a longer search of the gas's shapes, from another seed, gained at most 0.6 kJ/mol (0.3% of the static energy). "], "spin": {"net_unpaired_electrons": "0", "about": "No other spin of the crystal's own molecule was calculated."}, "sublimation": [{"change": "C12H24B3N3, crystal → C12H24B3N3, gas", "static_energy_kJ_per_mol": {"rev-vdW-DF2": 124.6, "r²SCAN-D4": 108.6, "r²SCAN+rVV10": 124.4, "PBE0-D4": 103.1, "range": "21.5 kJ/mol, 19% of their mean size"}, "enthalpy_at_298_K_kJ_per_mol_guessed_as_2RT_less": {"rev-vdW-DF2": 119.6, "r²SCAN-D4": 103.6, "r²SCAN+rVV10": 119.5, "PBE0-D4": 98.2, "range": "21.4 kJ/mol, 19% of their mean size"}}], "parts_of_the_first_static_energy_kJ_per_mol": {"parting_the_rigid_molecules_in_rev-vdW-DF2": 127.7, "their_relaxing_in_the_gas_in_rev-vdW-DF2": -3.1, "the_D4_term_of_r²SCAN-D4": 77.3, "the_D4_term_of_PBE0-D4": 125.6}, "in_rev-vdW-DF2": {"mean_bonds_Å": {"measured": {"B–N": 1.43, "B–C": 1.536}, "relaxed_crystal": {"B–N": 1.445, "B–C": 1.588}, "gas": {"B–N": 1.443, "B–C": 1.589}}, "crystal": {"density_g_per_cm3": 1.236, "short_contacts_between_molecules_Å": {"B···H": 2.4, "H···H": 1.98, "C···B": 3.46}, "space_group": "C2/c", "hall_symbol": "-C 2yc", "cell_Å_and_degrees": [10.113, 17.514, 14.92, 90.0, 99.09, 90.0], "fractional_sites": "N 0.4623 0.1421 0.1206; N 0.3563 0.2691 0.1279; N 0.2204 0.1515 0.1300; C 0.6142 0.2642 0.1179; C 0.6027 0.7852 0.1441; C 0.3210 0.0143 0.1134; C 0.5823 0.0948 0.1172; C 0.3710 0.3531 0.1305; C 0.5882 0.6162 0.1321; C 0.7333 0.2092 0.1229; C 0.6395 0.8677 0.1715; C 0.1752 0.9873 0.0955; C 0.6897 0.1350 0.0734; C 0.7395 0.8971 0.1131; C 0.0946 0.0316 0.1563; B 0.4750 0.2240 0.1234; B 0.7291 0.7342 0.1337; B 0.3350 0.1046 0.1216; H 0.6031 0.2959 0.0526; H 0.6350 0.3088 0.1705; H 0.5350 0.7853 0.0778; H 0.5428 0.7596 0.1920; H 0.3723 0.9882 0.1774; H 0.3756 0.9920 0.0604; H 0.5525 0.0417 0.0799; H 0.6262 0.0774 0.1872; H 0.4261 0.3702 0.1976; H 0.4341 0.3706 0.0801; H 0.5370 0.6470 0.1811; H 0.5244 0.6235 0.0650; H 0.7716 0.1954 0.1946; H 0.3171 0.7357 0.0950; H 0.5498 0.9046 0.1640; H 0.6848 0.8701 0.2441; H 0.1317 0.9981 0.0237; H 0.1679 0.9253 0.1064; H 0.7754 0.0957 0.0743; H 0.6505 0.1467 0.0010; H 0.7619 0.9583 0.1253; H 0.6944 0.8912 0.0410; H 0.1415 0.0244 0.2281; H 0.4912 0.5098 0.1508"}, "gas": {"C12H24B3N3": {"search": "The learned potential OrbMol-v2 relaxed 8 shaken starts, with any groups turned, and no other isomer tried. DFT relaxed the shape that it has in the crystal's start, and the potential's lowest. They ended within 0.3 kJ/mol.", "dipole_D": 0.02, "structure_Å": "N -0.040 1.103 -0.907; N 0.922 0.002 1.089; N -0.881 -1.111 -0.186; C 2.001 2.273 0.287; C 0.117 -2.366 1.919; C -2.059 0.045 -2.244; C -0.069 2.212 -1.884; C 1.870 0.045 2.222; C -1.799 -2.258 -0.349; C 2.032 3.209 -0.926; C 1.263 -2.283 2.935; C -3.066 -1.110 -2.187; C 0.604 3.486 -1.387; C 1.452 -0.839 3.390; C -2.360 -2.392 -1.759; B 0.939 1.100 0.149; B 0.058 -1.136 0.915; B -0.978 0.015 -1.079; H 1.751 2.865 1.192; H 3.007 1.864 0.491; H -0.852 -2.415 2.458; H 0.170 -3.321 1.367; H -1.518 0.016 -3.212; H -2.591 1.013 -2.257; H -1.113 2.435 -2.147; H 0.427 1.888 -2.821; H 2.877 -0.268 1.879; H 1.967 1.085 2.568; H -1.270 -3.184 -0.081; H -2.642 -2.162 0.365; H 2.586 2.732 -1.756; H 2.560 4.150 -0.697; H 1.084 -2.947 3.798; H 2.203 -2.629 2.467; H -3.856 -0.881 -1.448; H -3.576 -1.246 -3.156; H 0.580 4.231 -2.201; H 0.021 3.907 -0.547; H 2.218 -0.763 4.179; H 0.505 -0.458 3.819; H -1.535 -2.615 -2.462; H -3.047 -3.255 -1.782"}}}, "run_times": ["r²SCAN single point on a molecule, to choose its spin, in VASP (42 atoms): 46 s on 16 vCPUs (Intel Xeon).", "rev-vdW-DF2 relaxation of a crystal and its cell in VASP (168 atoms): 1,244 s on 16 vCPUs (Intel Xeon).", "single points on a crystal, up to r²SCAN+rVV10, in VASP (168 atoms): 472 s on 16 vCPUs (Intel Xeon).", "single points on a crystal, up to PBE0, in VASP (168 atoms): 2,638 s on 16 vCPUs (Intel Xeon).", "rev-vdW-DF2 single point on a molecule in its crystal's shape, in VASP (42 atoms): 101 s on 16 vCPUs (AMD EPYC).", "a search of a molecule's shapes, with the learned potential OrbMol-v2 (42 atoms): 25 s on 8 vCPUs (Intel Xeon).", "rev-vdW-DF2 relaxation of a molecule in VASP, 2 runs (42 atoms): 331 to 488 s each on 16 vCPUs (Intel Xeon).", "single points on a molecule, up to r²SCAN+rVV10, in VASP (42 atoms): 400 s on 16 vCPUs (AMD EPYC).", "single points on a molecule, up to PBE0, in VASP (42 atoms): 511 s on 16 vCPUs (AMD EPYC)."]}